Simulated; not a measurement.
{"property": "how strain changes a point defect's energies", "host": "θ-phase CuAl2", "formula": "CuAl2", "defect": "Co on a site of Al", "symbol": "Co_Al", "method": "Plane-wave PAW DFT, in a supercell of 96 sites with 6×6×6 k-points, Methfessel–Paxton smearing of 0.2 eV and the defect's own symmetry, at 0 K and without vibrations, dispersion or spin–orbit coupling. It started on that site and was rattled and relaxed, and no other site was searched. PBEsol relaxed the atoms to 0.005 eV/Å without strain, and to 0.01 at each strain of the series. r²SCAN and RPBE each moved the atoms again, without strain. Each method has its own lattice and elastic constants, and its cutoff's middle is 390 eV in PBEsol, 570 eV in r²SCAN and 390 eV in RPBE. Each relaxed cell was searched for lower electronic states of that symmetry. A strained one starts from the unstrained structure and magnetic order, so another form may come lower under strain. Dipoles come from the stress less the perfect supercell's, averaged over the defect's own symmetry.", "known_error": "On about 4×4×4 k-points the main method (PBEsol, or RPBE in Fe, Co and Ni) missed 63 measured volumes of solutes and vacancies in elemental metals by just over 25% of their mean size on average, with every clear sign right, which narrowly fails a mark that was set beforehand. It was worst in iron and for both vacancies that were checked, whose contractions came out about twice the measured ones. No compound was checked. The series' departures from straight lines depend on the k-mesh, and are unsure.", "definitions": "Strain and stress are positive in tension. The conventional cell's a lies along x and its b in the plane of x and y, and tensors are listed as xx, yy, zz, yz, xz and xy. The elastic dipole is minus the formation energy's slope in the strain, with the atoms' chemical potentials fixed. The relaxation volume is that energy's slope in the pressure, where 1 Å³ is 6.24 meV/GPa. It's the crystal's change of volume at a fixed number of sites. An atom's listed neighbours are only its nearest, and may leave out bonds that are over about a tenth longer. Under biaxial strain the crystal is a film on the named plane with a free face, and under uniaxial stress a bar along the named direction with free sides, both by linear elasticity.", "notes": ["In this host the slopes under biaxial strain or uniaxial stress may depend on the k-mesh. In three of eight repeats on a finer k-mesh in non-cubic metals, a single defect's slope under biaxial strain or uniaxial stress moved by 12 to 17%, while its volume held.", "At a biaxial strain of -2% in PBEsol, the defect may have changed its form, as an atom moved 0.51 Å."], "host_crystal": {"space_group": "I4/mcm", "a_b_c_Å": {"PBEsol": [5.999, 5.999, 4.818], "r²SCAN": [6.0, 6.0, 4.801], "RPBE": [6.107, 6.107, 4.913]}, "volume_per_atom_Å3": {"PBEsol": 14.45, "r²SCAN": 14.4, "RPBE": 15.27}, "bulk_modulus_GPa": {"PBEsol": 109, "r²SCAN": 114, "RPBE": 94}, "elastic_constants_in_PBEsol_GPa": {"C11": 186, "C12": 78, "C13": 65, "C33": 194, "C44": 33, "C66": 54}}, "structure_in_PBEsol": {"point_group_within_0.04_Å": "mm2", "in_words": "One Co has 1 Al at 2.44 Å, 4 Cu at 2.62 Å and 2 Al at 2.66 Å, and lies on a site of Al, which in the perfect crystal has 5 neighbours at a mean 2.59 Å.", "nearest_atoms_Å": ["Co 0.00 0.00 0.00", "Al -1.73 -1.73 0.00", "Cu -0.94 2.14 1.19", "Cu -0.94 2.14 -1.19", "Cu 2.14 -0.94 -1.19", "Cu 2.14 -0.94 1.19", "Al 1.04 1.04 2.21", "Al 1.04 1.04 -2.21"]}, "change_in_the_cell's_moment_μB": {"PBEsol": 0.0, "r²SCAN": 1.6, "RPBE": 1.0}, "guest's_moment_μB": {"PBEsol": 0.0, "r²SCAN": 1.6, "RPBE": 1.0}, "Bader_charges_and_volumes_in_PBEsol": "Co -0.74 e and 16.5 Å³; the perfect host's Al +0.90 e and 11.9 Å³; the perfect host's Cu -1.81 e and 19.5 Å³", "elastic_dipole_eV": {"PBEsol": [-3.9, -3.9, -9.4, 0.0, 0.0, -1.1], "r²SCAN": [-2.2, -2.2, -8.1, 0.0, 0.0, -0.5], "RPBE": [-2.8, -2.8, -7.6, 0.0, 0.0, -0.7]}, "relaxation_volume_Å3": {"PBEsol": -8.6, "r²SCAN": -6.0, "RPBE": -7.6}, "slopes_of_the_formation_energy": {"meV_per_%_of_biaxial_strain": {"(0 0 1)": {"PBEsol": 16, "r²SCAN": -12, "RPBE": 8}}, "meV_per_%_of_strain_under_uniaxial_stress": {"[1 0 0]": {"PBEsol": 5, "r²SCAN": -4, "RPBE": 3}}}, "agreement_of_the_methods": "Each of the defect's volumes and slopes has 3 methods. Of the 2 that aren't close to zero, they differ on the sign of 1 (the biaxial slope for the defect on (0 0 1)), and their range is a median 102% of the largest size.", "series_in_PBEsol": {"hydrostatic_pressure": {"volume_change_%": [-1.5, 0.0, 1.5], "pressure_GPa": [1.69, 0.0, -1.58], "defect": {"change_in_formation_energy_meV": [-89, 0, 86], "mean_distance_from_Co_to_its_3_nearest_Al_Å": [2.579, 2.588, 2.597]}}, "biaxial_strain_on_(0 0 1)": {"strain_%": [-2.0, -1.0, 0.0, 1.0, 2.0], "stress_GPa": [-4.53, -2.26, 0.0, 2.13, 4.16], "volume_change_per_unit_strain": 1.33, "defect": {"change_in_formation_energy_meV": [-92, -28, 0, 1, -31], "mean_distance_from_Co_to_its_3_nearest_Al_Å": [2.554, 2.578, 2.588, 2.592, 2.593]}}, "uniaxial_stress_along_[1 0 0]": {"strain_%": [-1.0, 0.0, 1.0], "stress_GPa": [-1.43, 0.0, 1.45], "volume_change_per_unit_strain": 0.44, "defect": {"change_in_formation_energy_meV": [-11, 0, -2], "mean_distance_from_Co_to_its_3_nearest_Al_Å": [2.586, 2.588, 2.592]}}}, "run_times": ["PBEsol relaxation, in the DFT code (96 atoms): 34 s on 32 vCPUs (AMD EPYC).", "PBEsol relaxation and search for lower states of the perfect supercell, in the DFT code (96 atoms): 37 s on 32 vCPUs (AMD EPYC).", "PBEsol relaxation and search for lower states, in the DFT code (96 atoms): 597 s on 32 vCPUs (AMD EPYC).", "PBEsol relaxations and searches for lower states under strain of the perfect supercell, in the DFT code, 3 runs (96 atoms): 70 to 139 s each on 32 vCPUs (AMD EPYC).", "PBEsol relaxations and searches for lower states under strain, in the DFT code, 3 runs (96 atoms): 1,485 to 1,744 s each on 32 vCPUs (AMD EPYC).", "r²SCAN relaxation and search for lower states of the perfect supercell, in the DFT code (96 atoms): 87 s on 32 vCPUs (AMD EPYC).", "r²SCAN relaxation and search for lower states, in the DFT code (96 atoms): 1,228 s on 32 vCPUs (AMD EPYC).", "RPBE relaxation and search for lower states of the perfect supercell, in the DFT code (96 atoms): 33 s on 32 vCPUs (AMD EPYC).", "RPBE relaxation and search for lower states, in the DFT code (96 atoms): 391 s on 32 vCPUs (AMD EPYC)."]}